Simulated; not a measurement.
{"formula": "Mn3B7O13I", "space_group": "F-43c", "property": "orbital make-up of the electronic states", "method": {"name": "r²SCAN+U (U = 1.7 eV on Mn), with Löwdin's projections of the states", "program": "our DFT code", "known_error": "In our tests on eleven compounds of Cr to Ni, VASP's U, which acts on other orbitals than our DFT code's, gave the d states 1 to 9 points more of the valence edge, in one made the lowest empty state another band's, and moved the d states' centre up by up to 0.4 eV and the anion's p down by up to 0.6 in the five where those were compared, while another choice of orbitals often changes a share by 10 to 60% of itself."}, "notes": ["Our DFT code projects the states on free atoms' orbitals, made orthogonal by Löwdin's method, and our own script averages over energy, so counts and shares are approximate.", "A shell's centre is the mean energy of the middle 80% of its filled states, over all its element's atoms, and its marks are the means around their 10% and 90% points. Its count includes its share of the bonds, so a formally empty shell has one too.", "What a shell has below the lowest energy that is counted, as in the 2s bands of N, O and F, is left out, so its count can be short.", "Energies are from the valence-band top, and states are counted down to −12 eV. A shell may have gaps between its marks, so its centre is a mean and needn't be a level. Weight in a distant band can pull a mark far out, and the centre too.", "The U lowers the filled states of the shell that it acts on and raises the empty ones, so these figures depend on its size.", "The shares of the highest filled and the lowest empty state are means over any states that are degenerate with them. Those within 0.3 eV can differ, since a flatter band nearby can outweigh that state.", "The rest of the states lies in shells that aren't named, such as most elements' outer s, or in no orbital, as between the atoms. Most metals' empty p shells aren't projected on, so their neighbours' counts and shares take in part of that weight.", "These states are calculated without spin–orbit coupling, which would split I 5p.", "The remaining notes are on the crystal's structure and ground state.", "In our tests on oxides of divalent Mn or Ni, the gap in r²SCAN with a U was mostly too narrow, by up to 1.8 eV.", "r²SCAN+U can choose the wrong magnetic order, or give one to a crystal that really has none."], "structure": {"cell": {"a": 12.321}, "sites": [["Mn", "24c", 0, 0.25, 0.25], ["B", "24d", 0.25, 0, 0], ["B", "32e", 0.0794, 0.0794, 0.0794], ["O", "8a", 0, 0, 0], ["O", "96h", 0.022, 0.0938, 0.1798], ["I", "8b", 0.25, 0.25, 0.25]], "relaxed_in": "r²SCAN+U (U = 1.7 eV on Mn)", "starting_structure": "a calculated one from the Materials Project"}, "values": {"filled_shells": {"Mn 3d": {"electrons_per_atom": 5.2, "centre_eV": -2.55, "lower_mark_eV": -4.6, "upper_mark_eV": -0.5}, "B 2p": {"electrons_per_atom": 1.1, "centre_eV": -6.77, "lower_mark_eV": -8.8, "upper_mark_eV": -3.6}, "O 2p": {"electrons_per_atom": 5.0, "centre_eV": -4.55, "lower_mark_eV": -8.6, "upper_mark_eV": -1.6}, "I 5p": {"electrons_per_atom": 5.6, "centre_eV": -2.06, "lower_mark_eV": -3.9, "upper_mark_eV": -0.8}}, "shares_within_0.3_eV_of_the_valence_band_top_percent": {"Mn 3d": 55, "O 2p": 37, "B 2p": 1, "I 5p": 1, "the rest": 6}, "shares_within_0.3_eV_of_the_conduction_band_bottom_percent": {"Mn 3d": 74, "I 5p": 3, "O 2p": 2, "B 2p": 1, "the rest": 21}, "shares_of_the_highest_filled_state_percent": {"Mn 3d": 52, "O 2p": 40, "I 5p": 2, "B 2p": 1, "the rest": 5}, "shares_of_the_lowest_empty_state_percent": {"Mn 3d": 70, "I 5p": 3, "B 2p": 1, "O 2p": 1, "the rest": 25}}, "ground_state": {"method": "r²SCAN+U", "program": "our DFT code", "energy_above_hull_meV_per_atom": 0, "magnetic_order": "antiferromagnetic"}, "run_times": {"this_property": ["Our DFT code, r²SCAN+U single point with density of states (48 atoms, 4×4×4 k-mesh, 8×8×8 k-mesh for the density of states, spin-polarised): 7.2 min on 16 vCPUs (AMD EPYC)."]}}